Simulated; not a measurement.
{"formula": "Ba3AsN", "space_group": "P6_3/mmc", "property": "Seebeck coefficient against doping and temperature", "of": {"carriers": "holes"}, "method": {"name": "Boltzmann equation at a constant relaxation time, on r²SCAN's bands with spin–orbit coupling and without rVV10", "program": "The DFT code and BoltzTraP2 26.3.1", "known_error": "In our only tests with gaps over 1 eV in r²SCAN, on three oxides and TiCoSb, whose gaps reach 2.2 eV, it fell short of all 14 measured coefficients, typically by a third."}, "notes": ["BoltzTraP2 interpolated the bands from 45 k-points that symmetry leaves distinct, and misses further points near the edges by about 2 meV.", "Each mass is that of one parabolic band with as many holes and the same conductivity or Seebeck coefficient.", "The values without an axis are for grains of all orientations side by side.", "While one sign of carrier conducts, the coefficient depends on how the relaxation time changes with energy, and not on its length. The second set of values has scattering in proportion to the density of states, which in doped crystals missed measurements by more, nearly always falling short, and sometimes had the wrong sign.", "Doping only moves the Fermi level in the static crystal's bands, which is crude at 10²¹ per cm³. Phonon drag and polarons are left out, and whether the crystal can be so doped or so heated isn't calculated."], "caution": "Some of these results are doubtful; see the notes after them.", "values": {"net_doping_per_cm3": [1e+18, 1e+19, 1e+20, 1e+21], "seebeck_coefficient_microvolt_per_K": {"300 K": [357, 176, 69, 55], "600 K": [478, 287, 142, 100], "900 K": [568, 390, 224, 135]}, "seebeck_coefficient_with_scattering_by_density_of_states_microvolt_per_K": {"300 K": [290, 114, 7, -39], "600 K": [389, 197, 41, -44], "900 K": [460, 271, 94, -25]}, "seebeck_coefficient_by_axis_microvolt_per_K": {"a": {"300 K": [360, 180, 81, 64], "600 K": [494, 304, 163, 110], "900 K": [586, 416, 249, 146]}, "c": {"300 K": [355, 172, 54, 30], "600 K": [461, 269, 115, 77], "900 K": [546, 357, 188, 110]}}, "conductivity_over_relaxation_time_1e18_per_ohm_m_s": {"300 K": [0.077, 0.72, 5.1, 22], "600 K": [0.058, 0.56, 4.3, 21], "900 K": [0.04, 0.39, 3.3, 19]}, "conductivity_over_relaxation_time_by_axis_1e18_per_ohm_m_s": {"a": {"300 K": [0.054, 0.51, 4.0, 25], "600 K": [0.044, 0.43, 3.6, 23], "900 K": [0.034, 0.32, 2.9, 20]}, "c": {"300 K": [0.12, 1.1, 7.2, 17], "600 K": [0.087, 0.83, 5.8, 18], "900 K": [0.053, 0.51, 4.0, 17]}}, "undoped_seebeck_coefficient_microvolt_per_K": {"600 K": -3, "900 K": -90}, "undoped_seebeck_coefficient_with_scattering_by_density_of_states_microvolt_per_K": {"600 K": 436, "900 K": 204}, "undoped_seebeck_coefficient_by_axis_microvolt_per_K": {"a": {"600 K": -290, "900 K": -239}, "c": {"600 K": 602, "900 K": 280}}, "undoped_conductivity_over_relaxation_time_1e18_per_ohm_m_s": {"600 K": 0.00014, "900 K": 0.0079}, "undoped_conductivity_over_relaxation_time_by_axis_1e18_per_ohm_m_s": {"a": {"600 K": 0.00014, "900 K": 0.0085}, "c": {"600 K": 0.00014, "900 K": 0.0068}}, "undoped_carriers_of_each_sign_per_cm3": {"600 K": 1200000000000000.0, "900 K": 9.2e+16}, "fermi_level_below_the_valence_band_top_eV": {"300 K": [-0.04, 0.03, 0.17, 0.39], "600 K": [-0.15, -0.03, 0.13, 0.35], "900 K": [-0.31, -0.13, 0.06, 0.3]}, "conductivity_mass_in_electron_masses": {"300 K": [0.37, 0.39, 0.55, 1.3], "600 K": [0.48, 0.5, 0.65, 1.3], "900 K": [0.71, 0.73, 0.86, 1.5]}, "seebeck_mass_in_electron_masses": {"300 K": [0.34, 0.36, 0.51, 1.9], "600 K": [0.44, 0.46, 0.61, 1.8], "900 K": [0.68, 0.69, 0.85, 1.8]}, "highest_power_factor_over_relaxation_time_1e10_W_per_m_K2_s": {"300 K": 6.9, "600 K": 21, "900 K": 34}, "doping_at_that_power_factor_per_cm3": {"300 K": 1e+21, "600 K": 1e+21, "900 K": 1e+21}, "seebeck_coefficient_at_that_power_factor_microvolt_per_K": {"300 K": 55, "600 K": 100, "900 K": 135}, "with_a_coefficient_of_at_least_100_microvolt_per_K": {"highest_power_factor_over_relaxation_time_1e10_W_per_m_K2_s": {"300 K": 2.3}, "doping_at_that_power_factor_per_cm3": {"300 K": 2e+19}, "seebeck_coefficient_at_that_power_factor_microvolt_per_K": {"300 K": 127}}, "gap_of_these_bands_eV": 1.04}, "structure": {"cell": {"a": 7.27, "c": 6.51}, "sites": [["Ba", "6h", 0.8351, 0.6702, 0.25], ["As", "2c", "1/3", "2/3", 0.25], ["N", "2a", 0, 0, 0]], "relaxed_in": "r²SCAN+rVV10", "starting_structure": "a calculated one from the Open Quantum Materials Database"}, "ground_state": {"method": "r²SCAN+rVV10", "program": "dft", "energy_above_hull_meV_per_atom": 0, "magnetic_order": "none"}, "notes_on_the_results": {"notes": ["The undoped crystal's own electrons and holes change the coefficient by 10 μV/K or more up to 10¹⁸ per cm³ at 900 K, and the second set's often at heavier doping and lower temperature too. Those values hang on the gap, and on giving electrons and holes the same relaxation time. r²SCAN usually makes a gap too narrow. HSE06 gives these bands a gap of 1.40 eV.", "The bands have a gap of 1.04 eV, against a gap of 1.08 eV without spin–orbit coupling.", "Within 0.3 eV of their top, the valence bands have maxima at Γ (one valley) and at Γ (one valley, 0.16 eV lower).", "The undoped values hang on the gap, and the coefficient above all on the assumption that electrons and holes have the same relaxation time. At 600 and 900 K the two sets disagree even in its sign, so the bands alone don't settle it. At 600 and 900 K they hold only for a perfect crystal, since a real one's defects can outnumber so few carriers. At 600 K the coefficient can be tens of μV/K off, since the sums count no state over 18 kT from the Fermi level. At 300 K the gap is too wide for the sums to give them.", "The highest power factor is sought among the dopings of 10¹⁷ to 10²¹ per cm³ that give the coefficient the carriers' own sign, and leave the Fermi level within 0.5 eV of the gap. At 300, 600 and 900 K it is still rising at one of those limits. At 300 K its coefficient is under 100 μV/K in size, so the carriers' own conduction of heat would leave a poor thermoelectric.", "The remaining notes are on the crystal's structure and ground state.", "At its size, the gap in r²SCAN+rVV10 is typically 20 to 40% too narrow, by our tests, and can be under half the real one."]}, "run_times": {"this_property": ["r²SCAN single point, 2 runs (10 atoms): 9 s (4×4×4 k-mesh) and 9 s (150 k-points) on 4 vCPUs (AMD EPYC).", "r²SCAN single point with band energies, 2 runs (10 atoms, 4×4×4 k-mesh): 8 s (bands at 3 k-points) and 15 s (bands at 40 k-points) on 4 vCPUs (AMD EPYC).", "r²SCAN+SOC single point with band energies, 3 runs (10 atoms, 4×4×4 k-mesh): from 7 s (bands at 16 k-points) to 28 s (bands at 20 k-points) on 16 vCPUs, summing to 48 s.", "BoltzTraP2, band interpolation and Boltzmann transport (10 atoms, 12 bands, 45 irreducible k-points): 4 s on 4 vCPUs (AMD EPYC).", "BoltzTraP2, band interpolation and search for valleys (10 atoms, 12 bands, 45 irreducible k-points): 2 s on 4 vCPUs (Intel Xeon).", "Together these used 16 vCPU-minutes."]}}